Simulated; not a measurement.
{"material": "amorphous Al₂O₃", "defect": "Te in place of Al", "method": "These results are calculated by density functional theory, in the hybrid HSE06 unless a key names another functional. The film is modelled by 6 periodic cells, with no surface, which were chosen from 8 for a low energy and a wide gap. First the learned potential PET-MAD-S 1.6 quenched them from the melt at about 60 K/ps, with springs to keep hot anions from pairing. r²SCAN then aged each by keeping whichever of over 100 local disturbances lowered it, and r²SCAN+rVV10 relaxed it to zero stress. Plain r²SCAN then relaxed its atoms once more. Each site is a random Al atom of a cell. The film only relaxes about the defect, and isn't melted or annealed with it, so an impurity that was there during growth may be bonded otherwise. Our plane-wave PAW DFT code relaxed each charge at fixed volume and spin, first in r²SCAN (500 eV) from distorted starts and from the neighbouring charges' structures, and then in HSE06 (450 eV) from the best of those, and at some sites also from the bond that two holes make in the cell with nothing added, at the k-point (¼, ¼, ¼), with Γ too for the band edges. Spin–orbit coupling and zero-point motion are left out. Charged cells have Kumagai and Oba's correction, and vertical levels that of Gake et al., both in our own code, with the film's dielectric constants from perturbation theory in r²SCAN, at Γ in one to three of its cells. A carrier that is trapped away from the defect gets a point charge of its own, even in a neutral cell. Where such a neutral has one pair and no spin, the defect's point charge is shifted by the dipole of the ions' moves. With a distant carrier the correction is rough, and can be off by more than the error stated below.", "known_error": "In our tests, mostly on vacancies, H and main-group guests in oxides and nitrides, a site's thermodynamic level in HSE06 moved by 0.05 eV in VASP at the same structures (root mean square), by 0.2 in a cell four times as large, and by 0.2 with 60% more starts, which moved a mean of six sites by 0.1. Most hardly moved, and a few by 1 eV or more. Those starts moved HSE06's vertical levels by 0.4 eV, and formation energies in both HSE06 and r²SCAN by 0.2, apart from two sites in Si₃N₄. Where we compared them, HSE06's gaps of such cells lay from about 1.5 eV under measured ones (SiO₂ and AlN) to about 1 over (Nb₂O₅), so whether a level near an edge is in a real film's gap isn't settled.", "check_against_measurements": "In HSE06, eleven vertical levels in amorphous oxides were 0.9 eV from measured absorption, photoemission and detrapping energies (root mean square), which misses our bar of 0.6, though an absorption also has the attraction that these leave out. The error in a change was 1.2 eV, against 2.1 for predicting none. HSE06's thermodynamic levels in two silicate glasses failed against redox potentials in melts: under 80% of pairs were in order, and changes were worse than predicting none. A melt compensates each charge and these cells don't, and the errors follow the defect's charge, by about 1 eV for each unit.", "definitions": "A level is the Fermi level at which two relaxed charges are equal in energy, whatever barrier lies between them. A vertical level keeps the atoms of its first charge, and has no attraction between electron and hole. Each method's edges are its own highest filled and lowest empty levels of the same cell with nothing added. They can be tail states, and they and the film's own traps can lie on the miscoordinated atoms that a fast quench leaves. U is the level at which a charge gains an electron less that at which it loses one. It is given only at sites where every carrier is on or beside the defect, and the spin on the Te changes in both steps with no bond between anions made or broken, so its mean needn't be the difference of the mean levels. A carrier counts as spread if under about half of it lies in a sphere of 15 atoms' volume. So small a cell can't hold a shallow, hydrogen-like state. A state with no unpaired electron is spin-restricted. Each method has its own state of each charge, which is the lowest that it found before any correction, except that one with a spread carrier has to be 0.7 eV lower to count, and one with a carrier trapped elsewhere 0.5 eV. Charges that weren't tried can be lower, as the film itself can trap further carriers. A bond is any contact within 0.45 Å of the covalent radii's sum that no third atom bridges at over 80°. But two cations, or two anions, that have two N or O neighbours in common count as bonded only if they share a filled orbital near the gap. Formation energies have the Fermi level at the method's own valence edge, and exchange atoms with trigonal Te and fcc Al. They leave out what the glass itself gained, where undoing the defect shows a gain. If the Te held all the change, its formal valence would be the charge plus 3. An atom's spin or share is that in its Voronoi cell. Where a state lists contacts between the film's cations, two that have an N or O neighbour in common appear only if they share a filled orbital near the gap. A real bond can be missing from that list.", "charges_tried": ["+3", "+2", "+1", "0"], "site": "5 of 6", "place_angstrom": [8.54, 0.95, 3.16], "bonds_of_the_Al_that_was_there_in_r2scan": "O at 1.70, O at 1.72, O at 1.75, O at 1.80 Å", "the_host_cells_atoms_by_number_of_bonds_in_r2scan": {"Al": {"4": 24, "5": 18, "6": 2}, "O": {"2": 4, "3": 58, "4": 4}}, "structure_before_relaxing_made_from_the_r2scan_host": {"lattice_angstrom": [[10.76, 0.053, -0.124], [0.053, 10.451, 0.085], [-0.123, 0.085, 10.452]], "positions_angstrom": {"Al1": [5.57, 2.21, 2.63], "Al2": [6.56, 7.58, 10.44], "Al3": [8.26, 2.24, 7.97], "Al4": [1.29, 0.27, 4.81], "Al5": [3.82, 8.8, 1.04], "Al6": [1.55, 2.89, 6.32], "Al7": [9.18, 9.46, 0.87], "Al8": [4.74, 8.93, 8.48], "Al9": [1.46, 7.59, 5.53], "Al10": [5.71, 5.03, 8.74], "Al11": [4.79, 2.95, 6.31], "Al12": [0.52, 2.79, 3.82], "Al13": [7.01, 4.79, 1.19], "Al14": [9.42, 7.19, 7.05], "Al15": [5.37, 8.27, 4.06], "Al16": [2.75, 3.85, 2.06], "Al17": [10.48, 10.25, 8.64], "Al18": [10.44, 5.08, 5.86], "Al19": [2.83, 6.94, 2.74], "Al20": [4.54, 10.47, 5.92], "Al21": [7.46, 10.22, 8.78], "Al22": [10.41, 4.63, 1.31], "Al23": [8.62, 9.51, 6.16], "Al24": [3.4, 6.16, 10.21], "Al25": [3.14, 4.82, 4.74], "Al26": [3.12, 3.59, 9.37], "Al27": [5.78, 2.25, 10.0], "Al28": [2.93, 1.21, 8.31], "Al29": [8.92, 5.18, 9.27], "Al30": [6.13, 7.31, 6.44], "Al31": [6.01, 5.14, 3.85], "Al32": [3.06, 6.56, 7.48], "Al33": [6.32, 10.14, 1.97], "Al34": [1.05, 0.19, 1.58], "Al35": [1.97, 8.87, 8.66], "Al36": [7.49, 4.44, 6.65], "Al37": [0.41, 7.01, 9.93], "Al38": [7.26, 1.35, 5.45], "Al39": [3.32, 0.72, 3.01], "Al40": [8.61, 3.69, 3.66], "Al41": [7.81, 7.52, 2.64], "Al42": [0.09, 2.44, 9.64], "Al43": [0.0, 8.19, 3.4], "O44": [5.49, 1.46, 5.67], "O45": [1.37, 1.04, 3.14], "O46": [6.76, 8.82, 3.2], "O47": [6.01, 1.39, 1.1], "O48": [0.59, 1.65, 5.54], "O49": [2.71, 6.13, 5.79], "O50": [1.42, 7.17, 3.69], "O51": [3.29, 5.27, 3.04], "O52": [8.05, 2.66, 6.27], "O53": [7.42, 4.56, 4.71], "O54": [8.45, 0.11, 4.7], "O55": [7.04, 1.45, 9.08], "O56": [8.14, 3.91, 8.41], "O57": [0.55, 8.76, 9.71], "O58": [2.18, 8.19, 7.05], "O59": [5.66, 6.67, 4.78], "O60": [8.12, 8.06, 0.96], "O61": [2.06, 6.72, 9.09], "O62": [5.58, 8.93, 0.88], "O63": [3.78, 5.03, 8.49], "O64": [10.69, 9.37, 1.88], "O65": [9.83, 6.63, 8.74], "O66": [9.94, 9.14, 7.24], "O67": [5.09, 0.41, 3.1], "O68": [5.96, 3.98, 10.24], "O69": [1.73, 2.61, 9.02], "O70": [7.2, 2.04, 3.66], "O71": [0.63, 9.15, 4.82], "O72": [3.06, 0.19, 4.79], "O73": [4.6, 7.49, 7.51], "O74": [3.69, 2.42, 2.53], "O75": [8.96, 9.92, 9.63], "O76": [0.31, 1.04, 0.32], "O77": [3.44, 9.02, 9.66], "O78": [9.87, 1.58, 8.32], "O79": [6.56, 5.89, 7.41], "O80": [1.49, 0.12, 8.21], "O81": [6.68, 6.2, 2.35], "O82": [2.82, 10.17, 1.64], "O83": [3.09, 4.43, 0.42], "O84": [3.17, 2.38, 6.88], "O85": [5.46, 9.03, 5.64], "O86": [3.96, 8.22, 3.06], "O87": [7.87, 7.94, 6.38], "O88": [8.11, 0.08, 1.75], "O89": [8.69, 4.37, 1.95], "O90": [10.12, 4.03, 10.1], "O91": [0.2, 6.18, 1.0], "O92": [7.58, 5.92, 10.23], "O93": [5.14, 6.53, 10.01], "O94": [4.21, 10.43, 7.67], "O95": [2.98, 7.2, 1.03], "O96": [8.94, 5.47, 6.64], "O97": [10.19, 4.22, 4.36], "O98": [4.72, 4.14, 5.0], "O99": [0.75, 4.2, 7.04], "O100": [7.59, 0.22, 7.0], "O101": [0.03, 6.78, 6.06], "O102": [9.26, 7.51, 3.5], "O103": [5.93, 3.94, 2.46], "O104": [5.82, 3.59, 7.51], "O105": [4.11, 2.1, 9.4], "O106": [0.99, 3.67, 2.22], "O107": [6.44, 8.82, 8.99], "O108": [2.01, 3.51, 4.68], "O109": [9.7, 2.19, 3.15], "Te110": [8.54, 0.95, 3.16]}}, "gap_in_hse06_ev": 5.31, "gap_in_r2scan_ev": 4.22, "levels": [{"charges": "+3/+2", "above_valence_edge_in_hse06_ev": 0.47, "below_conduction_edge_in_hse06_ev": 4.84, "above_valence_edge_in_r2scan_ev": -0.59}, {"charges": "+2/+1", "above_valence_edge_in_hse06_ev": -0.08, "below_conduction_edge_in_hse06_ev": 5.39, "above_valence_edge_in_r2scan_ev": -0.91, "notes_on_hse06": ["Here it lies below the valence edge, so charge +2 is at best metastable."]}, {"charges": "+1/0", "above_valence_edge_in_hse06_ev": 3.54, "below_conduction_edge_in_hse06_ev": 1.77, "above_valence_edge_in_r2scan_ev": 2.69}, {"charges": "+3/+1", "above_valence_edge_in_hse06_ev": 0.2, "below_conduction_edge_in_hse06_ev": 5.11, "above_valence_edge_in_r2scan_ev": -0.75}], "vertical_levels": [{"from_charge": "+3", "to_charge": "+2", "above_valence_edge_in_hse06_ev": 3.98, "below_conduction_edge_in_hse06_ev": 1.34}, {"from_charge": "+2", "to_charge": "+3", "above_valence_edge_in_hse06_ev": -1.49, "below_conduction_edge_in_hse06_ev": 6.8, "notes_on_hse06": ["Here it lies within the valence band."]}, {"from_charge": "+2", "to_charge": "+1", "above_valence_edge_in_hse06_ev": 1.99, "below_conduction_edge_in_hse06_ev": 3.33}, {"from_charge": "+1", "to_charge": "0", "above_valence_edge_in_hse06_ev": 5.46, "below_conduction_edge_in_hse06_ev": -0.15, "notes_on_hse06": ["Here it lies within the conduction band."]}, {"from_charge": "0", "to_charge": "+1", "above_valence_edge_in_hse06_ev": 1.13, "below_conduction_edge_in_hse06_ev": 4.18}], "u_by_charge_in_hse06_ev": {"+1": 3.62}, "states_in_hse06": [{"charge": "+3", "unpaired_electrons": 0, "lowest_of_the_charges_tried_at_fermi_levels": "below 0.20 eV", "formation_energy_in_r2scan_ev": 7.35, "correction_included_in_hse06_ev": 2.47, "bonds_of_the_added_Te": "O at 1.87, O at 1.92, O at 1.93, O at 2.29 Å", "new_bonds_between_anions": ["O47–O88 at 1.43 Å"], "other_minima": [{"uncorrected_energy_over_this_in_hse06_ev": -0.21, "unpaired_electrons": 0, "carriers": "some trapped elsewhere in the film"}, {"uncorrected_energy_over_this_in_hse06_ev": 0.26, "unpaired_electrons": 0}, {"uncorrected_energy_over_this_in_hse06_ev": 0.57, "unpaired_electrons": 2, "carriers": "some trapped elsewhere in the film"}], "unpaired_electrons_tried_in_either_method": [0, 2], "starts": {"HSE06": 4, "r²SCAN": 23}, "largest_force_ev_per_angstrom": 0.017, "relaxed_positions_of_atoms_that_moved_over_0.15_angstrom": {"Al7": [9.82, 8.91, 0.31], "Al11": [4.75, 2.84, 6.5], "Al17": [10.42, 10.39, 8.35], "Al18": [10.58, 5.11, 5.92], "Al27": [5.78, 2.5, 9.58], "Al31": [5.92, 4.96, 4.13], "Al33": [6.1, 9.92, 1.94], "Al37": [0.48, 6.82, 9.91], "Al40": [8.74, 3.99, 3.66], "Al41": [7.93, 7.62, 2.47], "O47": [6.37, 1.88, 0.97], "O52": [7.88, 2.66, 6.31], "O57": [0.44, 8.62, 9.86], "O60": [8.25, 8.31, 0.85], "O62": [5.45, 8.84, 0.82], "O67": [5.04, 0.52, 2.78], "O68": [5.88, 4.12, 10.3], "O70": [7.12, 1.81, 3.63], "O75": [9.06, 9.98, 9.47], "O76": [0.2, 1.17, 0.45], "O79": [6.43, 5.68, 7.24], "O81": [6.7, 6.52, 1.87], "O84": [3.13, 2.25, 6.96], "O88": [7.18, 0.71, 1.17], "O98": [4.73, 4.1, 5.22], "O103": [6.02, 4.05, 2.59], "O104": [5.59, 3.35, 7.92], "O105": [4.05, 2.02, 9.56], "O109": [9.57, 2.33, 3.26], "Te110": [8.59, 0.77, 2.97]}}, {"charge": "+2", "unpaired_electrons": 1, "carriers": "on or beside the defect", "formation_energy_in_r2scan_ev": 6.76, "correction_included_in_hse06_ev": 1.34, "bonds_of_the_added_Te": "O at 1.82, O at 1.86, O at 1.88, O at 2.02 Å", "atoms_with_most_spin": [{"atom": "O109", "spin": 0.33, "from_the_added_atom_angstrom": 1.9, "bonds": "Al at 1.85, Te at 1.86 Å"}, {"atom": "Te110", "spin": 0.26}, {"atom": "O54", "spin": 0.23, "from_the_added_atom_angstrom": 2.0, "bonds": "Al at 1.77, Te at 2.02, Al at 2.05 Å"}], "other_minima": [{"uncorrected_energy_over_this_in_hse06_ev": -0.31, "unpaired_electrons": 1, "carriers": "some trapped elsewhere in the film"}], "unpaired_electrons_tried_in_either_method": [1], "starts": {"HSE06": 3, "r²SCAN": 34}, "largest_force_ev_per_angstrom": 0.051, "relaxed_positions_of_atoms_that_moved_over_0.15_angstrom": {"Al1": [5.37, 2.23, 2.19], "Al3": [8.32, 2.37, 8.04], "Al7": [9.28, 9.43, 0.74], "Al11": [4.72, 2.98, 6.52], "Al18": [10.68, 5.18, 5.93], "Al21": [7.5, 10.19, 8.58], "Al23": [8.63, 9.28, 6.05], "Al27": [5.76, 2.32, 9.68], "Al36": [7.67, 4.56, 6.58], "Al38": [7.1, 1.43, 5.66], "Al40": [8.91, 5.17, 3.66], "Al42": [0.05, 2.33, 9.74], "Al43": [-0.19, 8.14, 3.67], "O44": [5.39, 1.54, 5.76], "O47": [6.09, 1.36, 0.84], "O52": [7.91, 2.76, 6.36], "O53": [7.54, 4.81, 4.72], "O54": [9.07, -1.06, 4.27], "O55": [7.07, 1.4, 8.87], "O64": [10.6, 9.27, 2.0], "O67": [5.09, 0.56, 2.92], "O69": [1.66, 2.56, 9.15], "O70": [7.5, 1.18, 4.0], "O71": [0.85, 9.16, 4.85], "O72": [3.12, 0.31, 4.72], "O74": [3.6, 2.45, 2.33], "O76": [0.14, 0.84, 0.36], "O79": [6.45, 5.67, 7.29], "O87": [7.85, 7.79, 6.46], "O89": [8.81, 4.62, 1.97], "O96": [9.13, 5.48, 6.63], "O97": [10.37, 4.47, 4.35], "O98": [4.77, 4.17, 5.19], "O100": [7.66, 0.11, 6.71], "O102": [9.19, 6.98, 3.4], "O103": [6.09, 3.77, 2.6], "O104": [5.58, 3.34, 7.98], "O105": [4.0, 2.04, 9.52], "O109": [9.71, 2.4, 2.92], "Te110": [9.09, 0.68, 3.25]}}, {"charge": "+1", "unpaired_electrons": 0, "carriers": "on or beside the defect", "lowest_of_the_charges_tried_at_fermi_levels": "above 0.20 eV and below 3.54 eV", "formation_energy_in_r2scan_ev": 5.85, "correction_included_in_hse06_ev": 0.45, "bonds_of_the_added_Te": "O at 1.92, O at 1.92, O at 1.94, O at 2.00 Å", "unpaired_electrons_tried_in_either_method": [0, 2], "starts": {"HSE06": 2, "r²SCAN": 38}, "largest_force_ev_per_angstrom": 0.02, "relaxed_positions_of_atoms_that_moved_over_0.15_angstrom": {"Al1": [5.41, 2.24, 2.31], "Al11": [4.8, 2.91, 6.49], "Al12": [0.62, 2.87, 3.75], "Al23": [8.4, 9.41, 6.36], "Al27": [5.7, 2.33, 9.79], "Al36": [7.65, 4.48, 6.58], "O47": [5.98, 1.35, 0.93], "O51": [3.44, 5.26, 3.08], "O52": [7.9, 2.68, 6.39], "O54": [8.05, -0.12, 4.84], "O55": [7.12, 1.48, 9.21], "O67": [5.16, 0.58, 3.07], "O68": [5.92, 4.0, 10.38], "O70": [7.75, 2.0, 3.85], "O74": [3.63, 2.45, 2.39], "O79": [6.41, 5.61, 7.28], "O87": [7.79, 7.8, 6.56], "O98": [4.79, 4.14, 5.19], "O100": [7.52, 0.22, 7.14], "O103": [6.09, 3.81, 2.58], "O104": [5.56, 3.27, 8.0], "O105": [3.94, 2.04, 9.54], "O106": [1.05, 3.81, 2.22], "O109": [9.86, 2.36, 2.78], "Te110": [9.1, 0.7, 3.35]}}, {"charge": "0", "unpaired_electrons": 1, "carriers": "on or beside the defect", "lowest_of_the_charges_tried_at_fermi_levels": "above 3.54 eV", "formation_energy_in_r2scan_ev": 8.54, "bonds_of_the_added_Te": "O at 1.92, O at 2.00, O at 2.04 Å", "atoms_with_most_spin": [{"atom": "Te110", "spin": 0.49}, {"atom": "O88", "spin": 0.15, "from_the_added_atom_angstrom": 2.0, "bonds": "Al at 1.82, Al at 1.94, Te at 2.04 Å"}], "other_minima": [{"uncorrected_energy_over_this_in_hse06_ev": 0.15, "unpaired_electrons": 1}, {"uncorrected_energy_over_this_in_hse06_ev": 0.25, "unpaired_electrons": 1}], "unpaired_electrons_tried_in_either_method": [1], "starts": {"HSE06": 3, "r²SCAN": 27}, "largest_force_ev_per_angstrom": 0.012, "relaxed_positions_of_atoms_that_moved_over_0.15_angstrom": {"Al3": [8.13, 2.14, 7.99], "Al7": [9.46, 9.38, 0.56], "Al10": [6.13, 5.01, 8.9], "Al11": [4.74, 2.95, 6.61], "Al15": [5.55, 8.39, 3.96], "Al17": [10.47, 10.28, 8.45], "Al19": [3.01, 6.92, 2.76], "Al21": [7.36, 10.24, 8.97], "Al23": [8.39, 9.54, 6.38], "Al27": [5.69, 2.38, 9.93], "Al29": [9.01, 5.18, 8.98], "Al31": [5.92, 5.03, 4.18], "Al33": [6.41, 10.3, 1.84], "Al36": [7.64, 4.49, 6.59], "Al38": [7.11, 1.51, 5.35], "Al41": [7.95, 7.61, 2.39], "Al43": [0.13, 8.13, 3.27], "O46": [6.96, 8.93, 3.07], "O47": [6.03, 1.55, 1.11], "O52": [7.87, 2.72, 6.32], "O53": [7.53, 4.71, 4.76], "O54": [8.26, 0.22, 4.98], "O55": [7.02, 1.46, 9.26], "O56": [7.97, 3.88, 8.41], "O60": [8.36, 8.03, 0.72], "O61": [2.06, 6.88, 9.16], "O63": [3.47, 5.06, 8.46], "O64": [10.89, 9.26, 1.71], "O68": [6.0, 4.03, 10.45], "O70": [7.15, 2.3, 3.74], "O71": [0.74, 9.11, 4.71], "O75": [8.99, 9.91, 9.4], "O79": [6.43, 5.66, 7.2], "O81": [6.72, 6.52, 1.76], "O88": [8.21, 0.07, 1.24], "O92": [7.56, 5.89, 9.86], "O93": [5.15, 6.51, 9.86], "O95": [3.15, 7.15, 1.05], "O96": [9.07, 5.45, 6.89], "O98": [4.71, 4.17, 5.28], "O100": [7.5, 0.31, 7.21], "O102": [9.34, 7.54, 3.34], "O103": [5.95, 4.17, 2.62], "O104": [5.51, 3.39, 8.09], "O105": [3.96, 2.02, 9.58], "Te110": [8.95, 0.42, 3.11]}}]}